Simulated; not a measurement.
{"series": "Al(CH3)2ClI* → Al(CH3)2Cl* + I* on θ-CuAl₂(001)", "what_changes": "the layer that covers the face", "about": "These values are gathered from the members' own records, and the series may have further members that aren't given here. A pair of members is compared in the methods that have both. The methods disagree on it if two put it in opposite orders, each by more than any stated margin, and it's otherwise too close to tell if one is within that margin. Signs are counted likewise. A percentage is null where the mean size is within the margin. Agreement between methods doesn't show that they're right.", "quantities": [{"quantity": "the top above the reactants, in eV", "methods_and_checks": ["Plane-wave PAW DFT. rev-vdW-DF2 made the structures and vibrations, from starts that learned potentials proposed, and r²SCAN+rVV10, optB88-vdW and RPBE are single points on those structures. optB88-vdW is close kin to rev-vdW-DF2, so their agreement shows little. RPBE has no dispersion, so it binds large fragments too weakly, to the slab and to each other. A star marks what is adsorbed. Energies are electronic, with no zero-point energy unless they say so. PET-MAD ran with D3 dispersion. A covered cell keeps its whole layer, and no barrier to getting through that is counted. Against 15 barriers of small molecules on Ru, Rh, Ir and NiAl, derived from measurements (three are those of functionals that match molecular beams, one of them RPBE), the mean absolute error was 0.41 eV (46% of the mean size) in rev-vdW-DF2, 0.50 (55%) in r²SCAN+rVV10, 0.35 (39%) in optB88-vdW and 0.16 (18%) in RPBE. On average rev-vdW-DF2 put the 7 from the gas 0.56 eV (77%) too low, the 5 splittings on the surface 0.29 eV (31%) too low and the 3 recombinations 0.28 eV (22%) too high. In rev-vdW-DF2, 29 differences between them of over 0.2 eV (0.87 on average) were 58% off, and 86% had the right sign. So rev-vdW-DF2 missed our pass mark (0.2 eV and 25%, with differences under 50% off and 85% right in sign). RPBE met it. Trends between faces are barely tested. No measured case had a halogen, a precursor or a large ligand, or was on Mo or a silicide. That check is of clean faces. Among spectators only two values were checked, water's binding among O on Ru and CO's barrier to burning among O on Rh (with 0.44 of a layer, against the measured 0.5), and the mean absolute error was 0.18 eV (20% of the mean size) in rev-vdW-DF2, 0.33 (37%) in r²SCAN+rVV10, 0.18 (21%) in optB88-vdW and 0.27 (30%) in RPBE. These are too few for a pass."], "members": [{"member": "none", "rev-vdW-DF2": 0.07, "r²SCAN+rVV10": -0.02, "optB88-vdW": 0.13, "RPBE": 0.31}, {"member": "Cl*, 12 in the cell, or 8.2 a nm²", "note": "On the lowest proposed path DFT couldn't converge this step's saddle, so the barrier is only an estimate, which may be too high or too low. Its own record lists doubts. ", "rev-vdW-DF2": 0.36, "r²SCAN+rVV10": 0.35, "optB88-vdW": 0.4, "RPBE": -0.14}], "agreement": {"margin": 0.05, "all methods but RPBE": {"on_each_member's_sign": {"agree": 1, "disagree": 0, "too_close_to_tell": 1}, "on_each_pair's_order": {"agree": 1, "disagree": 0}}, "all methods": {"on_each_member's_sign": {"agree": 0, "disagree": 1, "too_close_to_tell": 1}, "on_each_pair's_order": {"agree": 0, "disagree": 1}}, "r²SCAN+rVV10 against rev-vdW-DF2": {"on_each_member's_sign": {"agree": 1, "disagree": 0, "too_close_to_tell": 1}, "on_each_pair's_order": {"agree": 1, "disagree": 0}, "mean_difference": -0.05, "mean_absolute_difference_as_percent_of_the_mean_size": 23.3, "mean_absolute_difference_in_changes_between_members_as_percent_of_their_mean_size": 27.6}, "optB88-vdW against rev-vdW-DF2": {"on_each_member's_sign": {"agree": 2, "disagree": 0}, "on_each_pair's_order": {"agree": 1, "disagree": 0}, "mean_difference": 0.05, "mean_absolute_difference_as_percent_of_the_mean_size": 23.3, "mean_absolute_difference_in_changes_between_members_as_percent_of_their_mean_size": 6.9}, "RPBE against rev-vdW-DF2": {"on_each_member's_sign": {"agree": 1, "disagree": 1}, "on_each_pair's_order": {"agree": 0, "disagree": 1}, "mean_difference": -0.13, "mean_absolute_difference_as_percent_of_the_mean_size": 172.1, "mean_absolute_difference_in_changes_between_members_as_percent_of_their_mean_size": 255.2}}}]}